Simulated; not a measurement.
{"formula": "Rb3TaO4", "space_group": "Pnma", "property": "orbital make-up of the electronic states", "method": {"name": "r²SCAN, with Löwdin's projections of the states", "program": "our DFT code", "known_error": "In our tests on 61 crystals, our DFT code and VASP agreed within 0.05 eV on a centre and 1 point on a share nine times in ten, but another choice of orbitals often changes a share by 10 to 60% of itself, and typically moves a centre by 0.1 eV, or by 0.3 for an early metal's d and 0.7 for a metal's p."}, "notes": ["Our DFT code projects the states on free atoms' orbitals, made orthogonal by Löwdin's method, and our own script averages over energy, so counts and shares are approximate.", "A shell's centre is the mean energy of the middle 80% of its filled states, over all its element's atoms, and its marks are the means around their 10% and 90% points. Its count includes its share of the bonds, so a formally empty shell has one too.", "What a shell has below the lowest energy that is counted, as in the 2s bands of N, O and F, is left out, so its count can be short.", "Energies are from the valence-band top, and states are counted down to −12 eV, or −17 for Rb 4p. A shell may have gaps between its marks, so its centre is a mean and needn't be a level. Weight in a distant band can pull a mark far out, and the centre too.", "The shares of the highest filled and the lowest empty state are means over any states that are degenerate with them. Those within 0.3 eV can differ, since a flatter band nearby can outweigh that state.", "These states are calculated without spin–orbit coupling, which would split Rb 4p and Ta 5d.", "The remaining notes are on the crystal's structure and ground state.", "In a wide-gap oxide of Ti, V, Nb, Ta, Mo or W, the gap in r²SCAN is typically 0 to 15% below the measured edge of absorption, by our tests."], "caution": "Some of these results are doubtful; see the notes after them.", "values": {"filled_shells": {"Rb 4p": {"electrons_per_atom": 6.0, "centre_eV": -9.14, "lower_mark_eV": -9.5, "upper_mark_eV": -8.9}, "Ta 5d": {"electrons_per_atom": 2.6, "centre_eV": -2.08, "lower_mark_eV": -2.3, "upper_mark_eV": -1.9}, "O 2p": {"electrons_per_atom": 5.0, "centre_eV": -1.07, "lower_mark_eV": -2.2, "upper_mark_eV": -0.1}}, "shares_within_0.3_eV_of_the_valence_band_top_percent": {"O 2p": 97, "the rest": 3}, "shares_within_0.3_eV_of_the_conduction_band_bottom_percent": {"O 2p": 1, "Ta 5d": 1, "the rest": 98}, "shares_of_the_highest_filled_state_percent": {"O 2p": 98, "the rest": 2}, "shares_of_the_lowest_empty_state_percent": {"the rest": 99}}, "structure": {"cell": {"a": 8.34, "b": 8.956, "c": 9.328}, "sites": [["Rb", "4c", 0.182, 0.25, -0.0045], ["Rb", "8d", 0.0384, 0.5204, 0.7353], ["Ta", "4c", 0.2198, 0.25, 0.4901], ["O", "4c", 0.0113, 0.25, 0.56], ["O", "4c", 0.2149, 0.25, 0.2904], ["O", "8d", 0.1764, 0.5782, 0.0505]], "relaxed_in": "r²SCAN", "starting_structure": "a calculated one from the Alexandria database"}, "ground_state": {"method": "r²SCAN", "program": "our DFT code", "energy_above_hull_meV_per_atom": 0, "magnetic_order": "none"}, "notes_on_the_results": {"notes": ["The highest energy at which Rb 4p holds most of the states is −8.79 eV, and the next band begins 6.45 eV above that.", "The rest of the states lies in shells that aren't named, such as most elements' outer s, or in no orbital, as between the atoms. At the conduction-band bottom it is so large that the named shells are a poor description. Most metals' empty p shells aren't projected on, so their neighbours' counts and shares take in part of that weight."]}, "run_times": {"this_property": ["Our DFT code, r²SCAN single point with density of states (32 atoms, 3×3×3 k-mesh, 294-point k-mesh for the density of states): 78 s on 16 vCPUs (Intel Xeon)."]}}